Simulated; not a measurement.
{"formula": "Sr3AlO4F", "space_group": "I4/mcm", "property": "spin–orbit splittings at the band edges", "method": {"name": "r²SCAN with spin–orbit coupling", "program": "dft", "known_error": "In our tests on 11 semiconductors with no atom heavier than tellurium, r²SCAN's split-off energies were typically 5% under the measured ones (in Carrier and Wei, arXiv:cond-mat/0403409), while its gaps are usually too narrow, and its spin splittings have had only one test against measurement (Sakano et al., arXiv:1205.3005)."}, "notes": ["The bands, and so the gap, were made self-consistent with spin–orbit coupling, with no atom moved.", "The crystal has an inversion, which with time reversal keeps every level twofold, so no band's spins are split.", "Coordinates of k are in the reciprocal axes of the conventional cell.", "The remaining notes are on the crystal's structure and ground state.", "The gap in r²SCAN is typically 20 to 30% too narrow, by our tests."], "values": {"r²SCAN_gap_without_the_coupling_eV": 5.06, "r²SCAN_gap_with_the_coupling_eV": 5.06, "valence_top_at": "zone-boundary point k = (0.5, 0.5, 0)", "conduction_bottom_at": "Γ", "valence_spin_splitting_meV": 0, "valence_spin_splitting_coefficient_α_eV_Å": 0, "conduction_spin_splitting_meV": 0, "conduction_spin_splitting_coefficient_α_eV_Å": 0}, "structure": {"cell": {"a": 6.754, "c": 11.158}, "sites": [["Sr", "4a", 0, 0, 0.25], ["Sr", "8h", 0.1678, 0.6678, 0], ["Al", "4b", 0, 0.5, 0.25], ["O", "16l", 0.1426, 0.6426, 0.3517], ["F", "4c", 0, 0, 0]], "relaxed_in": "r²SCAN", "starting_structure": "a calculated one from the Materials Project"}, "ground_state": {"method": "r²SCAN", "program": "dft", "energy_above_hull_meV_per_atom": 0, "magnetic_order": "none"}, "notes_on_the_results": {"notes": ["Without the coupling, neither edge is a threefold level that lies clear of the other bands, so no split-off energy is given."]}, "run_times": {"this_property": ["r²SCAN+SOC single point with band energies (18 atoms, 32 k-points, with a search for the band edges): 2.1 min on 16 vCPUs (Intel Xeon)."]}}